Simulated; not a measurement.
{"formula": "FrClO4", "space_group": "P4_2/nmc", "property": "band gap", "method": {"name": "HSE06, without phonons or spin–orbit coupling, but for the values that name the coupling", "program": "dft"}, "notes": ["The change that spin–orbit coupling makes to the gap is from HSE06 made self-consistent with it.", "The remaining notes are on the crystal's structure and ground state.", "Nearly all the compounds of Fr from which the hull is built are copies of like elements' compounds, so a missing competing phase is likelier than usual."], "values": {"band_gap_eV": 7.29, "gap_type": "indirect, but nearly direct", "valence_top_at": "R", "conduction_bottom_at": "Γ", "least_direct_gap_eV": 7.3, "least_direct_gap_at": "Γ", "band_gap_with_spin_orbit_eV": 7.29, "least_direct_gap_with_spin_orbit_eV": 7.31}, "structure": {"origin_choice": 2, "cell": {"a": 5.674, "c": 7.972}, "sites": [["Fr", "2a", 0.75, 0.25, 0.75], ["Cl", "2b", 0.75, 0.25, 0.25], ["O", "8g", 0.25, 0.5411, 0.645]], "relaxed_in": "r²SCAN", "starting_structure": "a guess, made by putting other elements into another crystal's structure, with its cell estimated from like compounds, by learned potentials and a fit to DFT's volumes"}, "ground_state": {"method": "r²SCAN", "program": "dft", "energy_above_hull_meV_per_atom": 21, "band_gap_eV": 6.19, "band_gap_with_spin_orbit_eV": 6.19, "magnetic_order": "none"}, "notes_on_the_results": {"on_the_method": {"known_error": "In our tests on 19 crystals other than halides to which it gave over 6 eV, HSE06 missed the measured gap, mostly an edge of absorption, by 0.65 eV on average, and was usually too narrow."}}, "run_times": {"this_property": ["HSE06 single point (12 atoms, 32 k-points): 11 s on 16 vCPUs (Intel Xeon).", "HSE06 single point with band energies (12 atoms, 3×3×3 k-mesh, bands at 1 k-point): 10 s on 16 vCPUs (Intel Xeon).", "HSE06+SOC single point with band energies (12 atoms, 3×3×3 k-mesh, bands at 1 k-point): 4.0 min on 32 vCPUs (Intel Xeon).", "Together these used 2.2 vCPU-hours."]}}